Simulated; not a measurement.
{"formula": "RbNa2Fe3(P2O7)2Cl", "space_group": "C2/c", "property": "refractive index and optical absorption", "method": {"name": "r²SCAN+U by independent particles, moved to HSE06's gap, without excitons, local fields, phonons or spin–orbit coupling", "program": "dft", "known_error": "We have no test on magnets, and in our tests on 54 other crystals with direct gaps over 1.2 eV, it missed the refractive index measured below the gap by 3% on average."}, "notes": ["In a magnet one shift for all transitions is crude, and those within an ion's own shell, which colour many such crystals, are missing.", "The onsets share the error of HSE06's gap. In our tests on 44 magnetic insulators of 3d metals, HSE06 missed the measured gap, mostly an edge of absorption, by 0.7 eV on average, and was usually too wide.", "The remaining notes are on the crystal's structure and ground state.", "In our tests on oxides, the gap in r²SCAN with a U missed measured ones by 0.5 eV on average, and was about as often too wide as too narrow.", "r²SCAN+U can choose the wrong magnetic order, or give one to a crystal that really has none."], "structure": {"cell": {"a": 20.886, "b": 5.194, "c": 13.706, "beta": 119.04}, "sites": [["Rb", "4a", 0, 0, 0], ["Na", "8f", 0.2205, 0.0362, 0.1521], ["Fe", "4e", 0, 0.5579, 0.25], ["Fe", "8f", 0.1533, 0.0087, 0.8417], ["P", "8f", 0.118, 0.4859, 0.6721], ["P", "8f", 0.1585, 0.4766, 0.4925], ["O", "8f", 0.0392, 0.5008, 0.6477], ["O", "8f", 0.1072, 0.4666, 0.0487], ["O", "8f", 0.1194, 0.3728, 0.8837], ["O", "8f", 0.1511, 0.2179, 0.7081], ["O", "8f", 0.1571, 0.1861, 0.4746], ["O", "8f", 0.1684, 0.3034, 0.247], ["O", "8f", 0.2329, 0.4194, 0.0747], ["Cl", "4e", 0, 0.0363, 0.25]], "relaxed_in": "r²SCAN+U (U = 2.5 eV on Fe)", "starting_structure": "a measured one from the Crystallography Open Database"}, "values": {"refractive_index_at_long_wavelengths": 1.67, "electronic_permittivity": 2.79, "refractive_index_at_589_nm": 1.69, "refractive_index_at_589_nm_by_polarisation": {"at 4° from c": 1.67, "nearly perpendicular to the bc plane": 1.69, "along b": 1.7}, "birefringence_at_long_wavelengths": 0.031, "birefringence_at_589_nm": 0.033, "abbe_number": 55, "onset_of_direct_absorption_at_1_per_μm_eV": 5.51, "onset_above_band_gap_eV": 1.3, "onset_of_direct_absorption_at_10_per_μm_eV": 6.05, "direct_absorption_at_589_nm_per_μm": 0, "efficiency_of_an_ideal_solar_cell_0.5_μm_thick_by_direct_absorption_percent": 0.0}, "ground_state": {"method": "r²SCAN+U", "program": "dft", "energy_above_hull_meV_per_atom": 0, "magnetic_order": "antiferromagnetic"}, "notes_on_the_results": {"notes": ["Every transition is moved up by 0.67 eV, which makes the least direct gap 4.20 eV, as in HSE06. That is also its band gap.", "The transition across r²SCAN+U's least direct gap is forbidden or nearly so: its Kane energy 2|p|²/m is under 0.01 eV. No transition at that point up to 3.0 eV higher has a mean Kane energy of 1 eV.", "Direct absorption that is under 1 per μm, but can still matter in a thick piece, begins at the least direct gap of 4.20 eV.", "Some polarisation reaches 1 per μm at 4.36 eV, and each has done so by 5.51 eV. But they don't all reach it at once until 5.74 eV."]}, "run_times": {"this_property": ["HSE06 single point (100 atoms, 8 k-points, spin-polarised): 9.8 min on 32 vCPUs (Intel Xeon).", "r²SCAN+U single point with independent-particle optics (100 atoms, 40 k-points, 715 bands, k·p interpolation between the k-points, spin-polarised): 12 min on 32 vCPUs (AMD EPYC).", "r²SCAN+U single point with independent-particle optics (100 atoms, 40 k-points, 1 k-point for the optics, 225 empty bands, spin-polarised): 14 min on 32 vCPUs (AMD EPYC).", "Together these used 19 vCPU-hours."]}}